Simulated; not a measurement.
{"formula": "Y6CrSi2S14", "space_group": "P1", "property": "lattice thermal conductivity", "of": {"temperature_K": 600}, "method": {"name": "the phonons' Boltzmann equation with three-phonon, four-phonon and isotope scattering but none by spins, and wave-like tunnelling between branches, on forces from r²SCAN", "program": "The DFT code, phono3py 4.13 and FourPhonon 1.3, with our own scripts for the force constants", "known_error": "In our test of r²SCAN near 300 K on 7 crystals with such strongly damped phonons, it was typically a factor of 1.4 from the measured value, and mostly too low. None of those was a metal or a magnet, or held hydrogen."}, "notes": ["The crystal is taken as perfectly ordered, and any mixing of its elements on one kind of site, as in a solid solution, would usually lower the conductivity, and greatly if their masses differ widely.", "The conductivity is a mean over directions, for the perfect lattice as it is at 0 K, whether or not that survives to this temperature.", "The force constants were fitted to the forces in 142 randomly displaced supercells, with Born charges found by perturbation theory with PBEsol+U, on the crystal as relaxed in that, with a U of 2.8 eV on Cr.", "The forces are those of the antiferromagnetic state that was calculated, at 0 K. Heat that the spins carry is left out, and so is their scattering of phonons. That scattering would lower the lattice's part, above all where the spins are disordered. In our test at 300 K, MnF₂, MnO and MnTe, and NiO and Fe₂O₃ with a U, came out at 0.7 to 1.4 times their measured conductivities, but Cr₂O₃ at 3.4 times.", "The strongest bonds set the cubic forces' share, which says little of a loosely held atom.", "The carriers' medians are weighted by the heat that each mode carries, and that of the free path needn't be the product of the other two. These medians follow whichever modes still carry the heat, so more scattering can raise them.", "Branches are counted from the lowest at each wavevector.", "The phonons' mesh has 275 wavevectors, and a listed mode's share of the heat is that of all its equivalent wavevectors together. The modes nearest Γ also stand for the longer waves that the mesh misses, so their shares, and those of the lowest frequencies, depend on the mesh.", "Tunnelling between branches is in the conductivity, and is left out of the shares of the heat and of the medians.", "An element's sites are numbered in the order in which the structure lists them.", "The heat capacity and the diffusivity too are the vibrations' alone.", "Wavevectors q are in the reciprocal axes of the conventional cell.", "The remaining notes are on the crystal's structure and ground state.", "r²SCAN can choose the wrong magnetic order, or give one to a crystal that really has none."], "caution": "Some of these results are doubtful; see the notes after them.", "structure": {"cell": {"a": 5.683, "b": 9.769, "c": 9.865, "alpha": 60.6, "beta": 89.62, "gamma": 89.98}, "sites": [["Y", "1a", 0, 0, 0], ["Y", "1a", 0.0005, 0.8987, 0.5878], ["Y", "1a", 0.0033, 0.482, 0.0967], ["Y", "1a", 0.5025, 0.3586, 0.8635], ["Y", "1a", 0.5047, 0.2547, 0.4543], ["Y", "1a", 0.506, 0.7696, 0.3579], ["Cr", "1a", 0.286, 0.1279, 0.2236], ["Si", "1a", 0.4123, 0.7951, 0.8936], ["Si", "1a", 0.9196, 0.4588, 0.5586], ["S", "1a", 0.0348, 0.2906, 0.9669], ["S", "1a", 0.0514, 0.2166, 0.3781], ["S", "1a", 0.0524, 0.8857, 0.3181], ["S", "1a", 0.2645, 0.0223, 0.7516], ["S", "1a", 0.2638, 0.7126, 0.1195], ["S", "1a", 0.2651, 0.6489, 0.8116], ["S", "1a", 0.2884, 0.4617, 0.5567], ["S", "1a", 0.5184, 0.3713, 0.1373], ["S", "1a", 0.5206, 0.0403, 0.0701], ["S", "1a", 0.5367, 0.9632, 0.4857], ["S", "1a", 0.7699, 0.2315, 0.701], ["S", "1a", 0.7703, 0.6071, 0.6378], ["S", "1a", 0.7733, 0.5415, 0.3327], ["S", "1a", 0.7815, 0.7922, 0.8972]], "relaxed_in": "r²SCAN", "starting_structure": "a calculated one from the Materials Project"}, "values": {"conductivity_W_per_m_K": 0.97, "conductivity_by_axis_W_per_m_K": {"a": 1.0, "b": 0.98, "c": 0.95}, "principal_conductivities_W_per_m_K": [0.92, 0.98, 1.0], "isotopically_pure_conductivity_W_per_m_K": 0.97, "conductivity_in_100_nm_grains_W_per_m_K": 0.87, "conductivity_by_axis_within_one_100_nm_grain_W_per_m_K": {"a": 0.9, "b": 0.87, "c": 0.84}, "frequency_below_which_heat_is_carried_in_100_nm_grains_cm-1": {"50%": 46, "90%": 117}, "percent_of_heat_by_the_lowest_three_branches_in_100_nm_grains": 77, "lattice_thermal_diffusivity_mm2_per_s": 0.5, "isochoric_heat_capacity_MJ_per_m3_K": 1.93, "heat_carriers": {"median_free_path_nm": 16, "median_speed_km_per_s": 3.0, "median_lifetime_ps": 4.0, "percent_of_heat_capacity_that_carries_half_the_heat": 0.33}, "frequency_below_which_heat_is_carried_cm-1": {"50%": 44, "90%": 100}, "percent_of_heat_by_frequency_cm-1": {"0 to 20": 5, "20 to 40": 31, "40 to 60": 40, "60 to 80": 10, "80 to 100": 4, "100 to 120": 2, "120 to 140": 2, "140 to 160": 1, "over 160": 5}, "percent_of_heat_by_branch": {"1": 24, "2": 29, "3": 27, "4": 4, "5": 2, "6": 2, "7 to 69": 11}, "modes_that_carry_the_most_heat": [{"branch": 3, "at": "q = (1/11, 0, 0)", "equivalent_wavevectors": 2, "frequency_cm-1": 27, "speed_km_per_s": 5.0, "lifetime_ps": 13, "percent_of_heat": 4.4}, {"branch": 3, "at": "q = (0, 0, 1/5)", "equivalent_wavevectors": 2, "frequency_cm-1": 43, "speed_km_per_s": 5.3, "lifetime_ps": 5.9, "percent_of_heat": 3.4}, {"branch": 3, "at": "q = (0, 1/5, 1/5)", "equivalent_wavevectors": 2, "frequency_cm-1": 44, "speed_km_per_s": 5.2, "lifetime_ps": 5.7, "percent_of_heat": 3.2}, {"branch": 3, "at": "q = (0, 1/5, 0)", "equivalent_wavevectors": 2, "frequency_cm-1": 44, "speed_km_per_s": 5.2, "lifetime_ps": 5.0, "percent_of_heat": 2.7}, {"branch": 2, "at": "q = (1/11, 0, 0)", "equivalent_wavevectors": 2, "frequency_cm-1": 19, "speed_km_per_s": 3.3, "lifetime_ps": 17, "percent_of_heat": 2.5}, {"branch": 1, "at": "q = (1/11, 0, 0)", "equivalent_wavevectors": 2, "frequency_cm-1": 17, "speed_km_per_s": 3.3, "lifetime_ps": 15, "percent_of_heat": 2.3}, {"branch": 1, "at": "q = (0, 1/5, 0)", "equivalent_wavevectors": 2, "frequency_cm-1": 25, "speed_km_per_s": 3.0, "lifetime_ps": 11, "percent_of_heat": 2.1}, {"branch": 2, "at": "q = (0, 1/5, 1/5)", "equivalent_wavevectors": 2, "frequency_cm-1": 27, "speed_km_per_s": 3.4, "lifetime_ps": 8.9, "percent_of_heat": 2.1}], "heat_capacity_weighted_anharmonic_linewidth_percent_of_frequency": 5.0, "cubic_forces_at_classical_thermal_displacements_percent_of_harmonic": 23, "four_phonon_percent_of_heat_carrying_phonons_scattering": 10, "tunnelling_percent_of_conductivity": 36}, "ground_state": {"method": "r²SCAN", "program": "dft", "energy_above_hull_meV_per_atom": 0, "magnetic_order": "antiferromagnetic"}, "notes_on_the_results": {"notes": ["The direction of the lowest principal value lies 12° from the normal to a and b.", "The conductivity would be 8% higher without four-phonon scattering, and unchanged in the relaxation-time approximation.", "Our own correction for the longest sound waves, which phono3py's mesh samples poorly, gives 13% of the conductivity.", "The grains' walls are taken to scatter every phonon. The conductivity in grains includes 0.35 W/(m K) of tunnelling, which was calculated again with the walls' scattering added to the modes' widths. The values by axis within one grain include tunnelling.", "Tunnelling isn't calculated again for the mean values without four-phonon scattering and with one isotope of each element, but is held at 0.35 W/(m K).", "By the fitted force constants, the lowest optical mode at Γ is 62 cm⁻¹, with 73% of its kinetic energy on Y (14% on Y1 and 13% on Y5) and 24% on S; and the lowest mode of the waves that double the cell, at q = (0, 1/2, 0), is 52 cm⁻¹, with 60% of its kinetic energy on Y (13% on Y4 and 11% on Y2) and 34% on S. A mode can be low because its atoms are heavy, so these shares needn't show which atom is held most loosely.", "At 600 K its phonons are strongly damped. Heat then also shifts their frequencies, which is left out, and can change the value by a third or more.", "A separate calculation of its harmonic spectrum, by frozen waves, found no imaginary mode at its own wavevectors.", "The remaining notes are on the crystal's structure and ground state.", "The crystal's relaxation began in space group P3 with 23 atoms in the primitive cell, and didn't keep that symmetry.", "Without a U, the gap in r²SCAN of a compound with moments on an open d shell can be several times too narrow."]}, "run_times": {"this_property": ["Drawing of randomly displaced supercells: 12 s on 4 vCPUs (AMD EPYC).", "r²SCAN single point, 146 runs (spin-polarised): from 37 s (138 atoms, 2 k-points) to 7.3 min (230 atoms, 2×2×2 k-mesh) on 16 vCPUs (AMD EPYC), summing to 5.0 h.", "PBEsol+U single point, 4 runs (46 atoms, spin-polarised): from 23 s (12 k-points) to 1.7 min (4×4×4 k-mesh) on 16 vCPUs (AMD EPYC), summing to 3.8 min.", "PBEsol+U search for the lowest filling of the orbitals (46 atoms, 4 k-points, spin-polarised, light settings): 85 s on 4 vCPUs (AMD EPYC).", "PBEsol+U relaxation (46 atoms, 3×3×3 k-mesh, spin-polarised, 7 steps): 1.9 min on 16 vCPUs (AMD EPYC).", "PBEsol+U single point with band energies, 3 runs (46 atoms, 48 k-points, spin-polarised): from 1.8 min (bands at 30 k-points) to 4.1 min (bands at 124 k-points) on 16 vCPUs (AMD EPYC), summing to 8.8 min.", "PBEsol+U DFPT permittivity and Born charges with their ground state (46 atoms, 36 k-points, further k-points of its own for the field's response, spin-polarised): 11 min on 16 vCPUs (AMD EPYC).", "phono3py and FourPhonon, phonon Boltzmann transport with three-phonon scattering and randomly sampled four-phonon processes, after a fit of force constants to given forces (23 atoms, 275 three-phonon q-points): 1.9 h on 16 vCPUs (Intel Xeon).", "Together these used 118 vCPU-hours."]}}